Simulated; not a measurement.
{"formula": "Zn3Ga3Al", "space_group": "R-3", "property": "orbital make-up of the electronic states", "method": {"name": "r²SCAN, with Löwdin's projections of the states", "program": "our DFT code", "known_error": "In our tests on 61 crystals, our DFT code and VASP agreed within 0.05 eV on a centre and 1 point on a share nine times in ten, but another choice of orbitals often changes a share by 10 to 60% of itself, and typically moves a centre by 0.1 eV, or by 0.3 for an early metal's d and 0.7 for a metal's p."}, "notes": ["Our DFT code projects the states on free atoms' orbitals, made orthogonal by Löwdin's method, and our own script averages over energy, so counts and shares are approximate.", "A shell's centre is the mean energy of the middle 80% of its filled states, over all its element's atoms, and its marks are the means around their 10% and 90% points. Its count includes its share of the bonds, so a formally empty shell has one too.", "In our tests against measurement (in arXiv:1505.05245 and arXiv:2007.11150), r²SCAN put the d states of Zn and Cd 1.6 to 3.2 eV too high.", "Energies are from the Fermi level, and states are counted down to −17 eV. A shell may have gaps between its marks, so its centre is a mean and needn't be a level. Weight in a distant band can pull a mark far out, and the centre too.", "Densities of states are of both spins, and are converged to about 5%, except beside narrow peaks and in dips. Those at the Fermi level are averaged over about 0.1 eV, so beside a steep edge they take in its tail.", "The rest of the states lies in shells that aren't named, such as most elements' outer s, or in no orbital, as between the atoms. Most metals' empty p shells aren't projected on, so their neighbours' counts and shares take in part of that weight."], "structure": {"cell": {"a": 7.428, "c": 13.984}, "sites": [["Zn", "18f", 0.0565, 0.2352, 0.4166], ["Ga", "18f", 0.0379, 0.2374, 0.9152], ["Al", "6c", 0, 0, 0.2529]], "relaxed_in": "r²SCAN", "starting_structure": "a calculated one from the Alexandria database"}, "values": {"filled_shells": {"Zn 3d": {"electrons_per_atom": 10.0, "centre_eV": -7.93, "lower_mark_eV": -8.4, "upper_mark_eV": -7.5}, "Ga 4s": {"electrons_per_atom": 1.3, "centre_eV": -5.87, "lower_mark_eV": -10.5, "upper_mark_eV": -1.2}, "Ga 4p": {"electrons_per_atom": 2.3, "centre_eV": -4.52, "lower_mark_eV": -9.3, "upper_mark_eV": -0.9}, "Al 3p": {"electrons_per_atom": 2.5, "centre_eV": -4.57, "lower_mark_eV": -9.3, "upper_mark_eV": -0.9}}, "states_at_the_fermi_level_per_eV_per_atom": 0.33, "mean_states_per_eV_per_atom_in_ranges_from_the_fermi_level": {"−1.5 to 0 eV": 0.3, "−0.3 to 0 eV": 0.31, "0 to 0.3 eV": 0.34, "0 to 1.5 eV": 0.34}, "shares_at_the_fermi_level_percent": {"Ga 4p": 36, "Ga 4s": 17, "Al 3p": 12, "Zn 3d": 2, "the rest": 33}, "states_at_the_fermi_level_per_eV_per_atom_of_its_element": {"Zn 3d": 0.012, "Ga 4s": 0.13, "Ga 4p": 0.27, "Al 3p": 0.28}}, "ground_state": {"method": "r²SCAN", "program": "our DFT code", "energy_above_hull_meV_per_atom": 94, "magnetic_order": "none"}, "notes_on_the_results": {"notes": ["Within 1.5 eV of the Fermi level the density of states, per eV and atom and averaged over about 0.1 eV, is highest (0.37) at +1.05 eV. Within 1.5 eV of the Fermi level it is lowest (0.28) at −1.00 eV."]}, "run_times": {"this_property": ["Our DFT code, r²SCAN single point with density of states (14 atoms, 6×6×6 k-mesh, 11×11×11 k-mesh for the density of states): 35 s on 16 vCPUs (AMD EPYC)."]}}